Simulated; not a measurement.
{"material": "GaN, as a (0001) film at +2% biaxial strain", "series": ["Wurtzites, in a cell of 48 formula units, as a film at +2% strain: the host changes", "GaN, in a cell of 48 formula units, as a film: the strain changes"], "method": "Plane-wave PAW DFT in our DFT code, with static nuclei, in a neutral periodic cell of 48 formula units, Ga48N48. Structures were searched with the learned potential PET-MAD, which also proposed the steps, and relaxed on r²SCAN+rVV10's forces at the k-point (¼, ¼, ¼). Values in r²SCAN, PBEsol and LDA are each relaxed again in that functional, on its own lattice, and HSE06's are single points on the r²SCAN+rVV10 structures. Energies, gaps and charges are taken on four k-points that include Γ, after a search for lower electronic states, which also tries spin in the main method, and in the others if the gap is narrow. A gap is between the last filled and the first empty level there, a defect's included. The smooth cutoff is centred at 570 eV, or 510 eV in HSE06. The film is a bulk cell with no surfaces, whose plane is held at this strain from the same composition's stress-free wurtzite phase (positive is tensile). Its height is free. The RPA (with screening to 400 eV) and G₀W₀ are single points on r²SCAN's orbitals, with the r²SCAN+rVV10 structures folded back to their small cells (8×8×5 k-points for 4 atoms). Coordinations are Hoppe's effective ones, with their weighted bond lengths. The layered structure is the wurtzite's own cell, relaxed with each column's mean buckling held at zero, so it needn't be a minimum. Two cells' levels are lined up by the mean electrostatic potential at their N atoms. There is no vibrational, surface or interface energy.", "known_errors": ["The checks against measurements give mean differences, for r²SCAN+rVV10 unless another method is named. Our marks were set beforehand. A value's is in brackets, and changes between compositions or stresses have to be within 50% of their size, with 80% going the right way.", "The lattice constant a, against AlScN and GaScN films: 0.8% off on 13 values (mark 1%); the changes are 31% off; 9 of 9 go the right way. This met our marks.", "The ratio c/a, against AlScN, AlBN, GaScN and ZnMgO films: 0.9% off on 20 values (mark 1.5%); the changes are 33% off; 12 of 12 go the right way. This met our marks.", "The HSE06 gap, against AlScN, AlBN, AlYN and ZnMgO films: 12% off on 13 values (mark 10%); the changes are 39% off; 7 of 8 go the right way. This missed our marks.", "The dopant's share past which rock salt is lower than wurtzite, against where it first appears in films: 33% off on 4 values (mark 25%). This missed our marks. It's 49% against 35 to 40% in AlScN, 37% against 58% in ZnMgO, and 19% against 30% in AlCrN.", "Other dopants weren't checked, nor the effects of vacancies or strain.", "VASP's r²SCAN+rVV10 differs by 1% on 7 energies (of 339 meV per formula unit on average).", "In undoped crystals, on 33 energies (of 350 meV per formula unit on average), the differences from the RPA are 3% for r²SCAN+rVV10, 5% for r²SCAN, 9% for PBEsol, 6% for LDA and 4% for HSE06.", "A doped cell's stress-free phases are searched twice, the second time harder. So a lower form may remain.", "Another quasi-random arrangement of the dopants changed 36 energies between phases by 5% on average, and 27 meV per formula unit at most."], "energy_over_the_wurtzite_phase_meV_per_formula_unit": {"layered hexagonal (held flat)": {"r²SCAN+rVV10": 486.6, "r²SCAN": 486.4, "PBEsol": 464.2, "LDA": 485.2, "HSE06": 491.5, "RPA@r²SCAN": 494.3, "methods_agree_on_the_sign": "yes"}}, "lowest_of_these": {"r²SCAN+rVV10": "wurtzite", "r²SCAN": "wurtzite", "PBEsol": "wurtzite", "LDA": "wurtzite", "HSE06": "wurtzite", "RPA@r²SCAN": "wurtzite"}, "changes": {"from": "GaN, as a (0001) film at 0% biaxial strain", "the layered hexagonal (held flat) phase's energy over the wurtzite phase's, in meV per formula unit": {"r²SCAN+rVV10": -99.7, "r²SCAN": -90.9, "PBEsol": -94.8, "LDA": -102.2, "HSE06": -92.6, "RPA@r²SCAN": -103.4, "methods_agree_on_the_sign": "yes"}, "the wurtzite phase's gap, in eV": {"r²SCAN+rVV10": -0.25, "r²SCAN": -0.25, "PBEsol": -0.23, "LDA": -0.23, "HSE06": -0.26, "G₀W₀@r²SCAN": -0.31, "methods_agree_on_the_sign": "yes"}, "the wurtzite phase's last filled and first empty levels, in eV": {"HSE06": [0.08, -0.19]}}, "phases": {"wurtzite": {"search": "PET-MAD relaxed 1 start, of which 1 kept this phase, and r²SCAN+rVV10 refined 1.", "r²SCAN+rVV10": {"a_A": 3.24, "c_A": 5.124, "c_over_a": 1.581, "mean_u": 0.3815, "least_and_most_buckling_of_a_column_A": [0.61, 0.61], "volume_per_cation_site_A3": 23.3, "by_element": {"Ga": {"coordination": 4.0, "bond_A": 1.964, "bader_charge_e": 1.66}, "N": {"coordination": 4.0, "bond_A": 1.964, "bader_charge_e": -1.66}}, "mean_stress_in_the_plane_GPa": 8.3}, "r²SCAN": {"a_A": 3.247, "c_A": 5.135}, "PBEsol": {"a_A": 3.246, "c_A": 5.136}, "LDA": {"a_A": 3.216, "c_A": 5.091}, "gap_eV": {"r²SCAN+rVV10": 2.12, "r²SCAN": 2.11, "PBEsol": 1.66, "LDA": 1.9, "HSE06": 3.0, "G₀W₀@r²SCAN": 3.29}}, "layered hexagonal (held flat)": {"r²SCAN+rVV10": {"a_A": 3.24, "c_A": 4.86, "c_over_a": 1.5, "mean_u": 0.5, "least_and_most_buckling_of_a_column_A": [0.0, 0.0], "volume_per_cation_site_A3": 22.09, "by_element": {"Ga": {"coordination": 3.1, "bond_A": 1.88, "bader_charge_e": 1.71}, "N": {"coordination": 3.1, "bond_A": 1.88, "bader_charge_e": -1.71}}, "mean_stress_in_the_plane_GPa": -8.4}, "r²SCAN": {"a_A": 3.247, "c_A": 4.901}, "PBEsol": {"a_A": 3.246, "c_A": 4.877}, "LDA": {"a_A": 3.216, "c_A": 4.828}, "gap_eV": {"r²SCAN+rVV10": 2.1, "r²SCAN": 2.05, "PBEsol": 1.6, "LDA": 1.89, "HSE06": 2.95}, "last_filled_and_first_empty_levels'_shifts_from_the_wurtzite_phase_eV": {"HSE06": [0.36, 0.31]}}}, "r²SCAN+rVV10_structure_of_the_wurtzite_phase": {"cell_A": [[9.721, 0.0, 0.0], [0.0, 11.225, 0.0], [0.0, 0.0, 10.249]], "fractional_positions": {"Ga": "0.0000 0.0000 0.0000; 0.1667 0.2500 0.0000; 0.0000 0.1667 0.2500; 0.1666 0.4167 0.2500; 0.0000 0.0000 0.5000; 0.1667 0.2500 0.5000; 0.0000 0.1667 0.7500; 0.1666 0.4167 0.7500; 0.0000 0.5000 0.0000; 0.1667 0.7500 0.0000; 0.0000 0.6667 0.2500; 0.1666 0.9167 0.2500; 0.0000 0.5000 0.5000; 0.1667 0.7500 0.5000; 0.0000 0.6667 0.7500; 0.1666 0.9167 0.7500; 0.3334 0.0000 0.0000; 0.5000 0.2500 0.0000; 0.3333 0.1667 0.2500; 0.5000 0.4167 0.2500; 0.3334 0.0000 0.5000; 0.5000 0.2500 0.5000; 0.3333 0.1667 0.7500; 0.5000 0.4167 0.7500; 0.3334 0.5000 0.0000; 0.5000 0.7500 0.0000; 0.3333 0.6667 0.2500; 0.5000 0.9167 0.2500; 0.3334 0.5000 0.5000; 0.5000 0.7500 0.5000; 0.3333 0.6667 0.7500; 0.5000 0.9167 0.7500; 0.6667 0.0000 0.0000; 0.8334 0.2500 0.0000; 0.6666 0.1667 0.2500; 0.8333 0.4167 0.2500; 0.6667 0.0000 0.5000; 0.8334 0.2500 0.5000; 0.6666 0.1667 0.7500; 0.8333 0.4167 0.7500; 0.6667 0.5000 0.0000; 0.8334 0.7500 0.0000; 0.6666 0.6667 0.2500; 0.8333 0.9167 0.2500; 0.6667 0.5000 0.5000; 0.8334 0.7500 0.5000; 0.6666 0.6667 0.7500; 0.8333 0.9167 0.7500", "N": "0.0000 0.0000 0.1908; 0.1667 0.2500 0.1908; 0.0000 0.1666 0.4408; 0.1666 0.4167 0.4408; 0.0000 0.0000 0.6908; 0.1667 0.2500 0.6908; 0.0000 0.1666 0.9408; 0.1666 0.4167 0.9408; 0.0000 0.5000 0.1908; 0.1667 0.7500 0.1908; 0.0000 0.6666 0.4407; 0.1666 0.9166 0.4408; 0.0000 0.5000 0.6908; 0.1667 0.7500 0.6908; 0.9999 0.6666 0.9408; 0.1666 0.9167 0.9408; 0.3333 0.0000 0.1908; 0.5000 0.2500 0.1908; 0.3333 0.1667 0.4408; 0.4999 0.4167 0.4408; 0.3333 0.0000 0.6907; 0.5000 0.2500 0.6908; 0.3333 0.1667 0.9408; 0.5000 0.4167 0.9407; 0.3333 0.5000 0.1908; 0.5000 0.7500 0.1908; 0.3333 0.6667 0.4408; 0.5000 0.9167 0.4408; 0.3333 0.5000 0.6908; 0.5000 0.7500 0.6908; 0.3333 0.6667 0.9408; 0.5000 0.9167 0.9407; 0.6667 0.0000 0.1908; 0.8333 0.2500 0.1908; 0.6666 0.1667 0.4408; 0.8333 0.4166 0.4408; 0.6667 0.0000 0.6907; 0.8334 0.2500 0.6908; 0.6666 0.1666 0.9408; 0.8333 0.4166 0.9408; 0.6667 0.5000 0.1908; 0.8333 0.7500 0.1908; 0.6666 0.6667 0.4408; 0.8333 0.9166 0.4408; 0.6667 0.5000 0.6908; 0.8333 0.7500 0.6907; 0.6666 0.6667 0.9408; 0.8333 0.9166 0.9408"}}, "run_times": ["one phase's search with PET-MAD, and its r²SCAN+rVV10 relaxations in our DFT code (96 atoms): 48 s on 4 vCPUs (AMD EPYC).", "one phase's r²SCAN+rVV10 relaxations in our DFT code as a clamped film, with starts and steps from PET-MAD (96 atoms): 68 s on 4 vCPUs (AMD EPYC).", "one route's r²SCAN+rVV10 relaxations and elastic bands in our DFT code, with starts and steps from PET-MAD (96 atoms): 705 s on 4 vCPUs (AMD EPYC).", "r²SCAN+rVV10 single points in our DFT code, with a search for lower electronic states and Bader charges (96 atoms): 153 s on 16 vCPUs (AMD EPYC).", "the phases, bands and saddle relaxed again in r²SCAN, in our DFT code, with steps from PET-MAD (96 atoms): 235 s on 16 vCPUs (AMD EPYC).", "r²SCAN single points in our DFT code, with a search for lower electronic states (96 atoms): 33 s on 16 vCPUs (AMD EPYC).", "the phases, bands and saddle relaxed again in PBEsol, in our DFT code, with steps from PET-MAD (96 atoms): 216 s on 16 vCPUs (AMD EPYC).", "PBEsol single points in our DFT code, with a search for lower electronic states (96 atoms): 30 s on 16 vCPUs (AMD EPYC).", "the phases, bands and saddle relaxed again in LDA, in our DFT code, with steps from PET-MAD (96 atoms): 95 s on 16 vCPUs (AMD EPYC).", "LDA single points in our DFT code, with a search for lower electronic states (96 atoms): 42 s on 8 vCPUs (AMD EPYC).", "HSE06 single points in our DFT code, with a search for lower electronic states (96 atoms): 36 s on one H200.", "single point with r²SCAN, then the RPA, in our DFT code, 3 runs (4 atoms): 11 to 13 s each on one H200.", "single point with r²SCAN, then GW, in our DFT code (4 atoms): 10 s on one H100."]}